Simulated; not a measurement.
{"formula": "Ag2CuPuCl8", "space_group": "P-1", "property": "relaxed structure and formation energy", "method": {"name": "r²SCAN+U+rVV10 (U = 3 eV on Cu)", "program": "dft", "known_error": "On oxides, oxysalts and halides of mono- and divalent Cu in our tests, each left out of the fit of its elements' energies, it missed measured formation enthalpies by 0.02 eV per atom on average."}, "notes": ["A learned potential took the relaxation's first steps, and DFT finished it. No distortion of lower symmetry was looked for, except any that an order of spins or orbitals brings, so the crystal may be unstable against one.", "The values with spin–orbit coupling rest on a further run, with no atom moved and the spins started along c. All the others leave it out. With Pa to Cm we haven't tested the coupling's effect on the formation energy against measurement, and it can differ much between functionals and between programs.", "The hull is built from a list of measured and predicted phases of these elements, in the same method. Most of those were relaxed by a learned potential and then loosely by DFT, which in a few left the potential's cell as it was.", "The energies of the metals with a U, and of O₂, F₂ and Cl₂, each have a shift that is fitted to measured formation enthalpies.", "The density takes Pu's mass number as 244.", "A label such as Cl1 counts that element's sites, in the structure's order.", "Our list of phases has no other structure of this formula, so none was compared.", "A partly filled 5f shell has several states in r²SCAN, and a calculation can end in one that is up to 0.1 eV per atom above the lowest, with another gap and another ranking of the magnetic orders.", "The moments on plutonium are the spins alone, without the orbital moment, which opposes the spin and is usually as large or larger. The real moments on plutonium, and their order, may be quite different, or they may vanish.", "Plutonium has no stable isotope, so this crystal is radioactive.", "Its gap is called direct or indirect in the zone of the magnetic cell, which is twice as large as the crystal's primitive cell and folds its bands. r²SCAN puts the filled 5f levels of plutonium too high and the empty ones too low, so the real gap may be much wider than r²SCAN's, as it was by 1.5 to 2 eV in our tests of three dioxides.", "r²SCAN+U+rVV10 can choose the wrong magnetic order, or give one to a crystal that really has none.", "Where Cu is beyond divalent, the gap and the moments can be false: r²SCAN with a U gave both to LaCuO₃, whose films are paramagnetic metals (Wang et al., arXiv:2504.07369, 2025)."], "caution": "Some of these results are doubtful; see the notes after them.", "structure": {"cell": {"a": 6.005, "b": 6.265, "c": 7.662, "alpha": 87.71, "beta": 88.53, "gamma": 86.21}, "sites": [["Ag", "2i", 0.5033, 0.5114, 0.2253], ["Cu", "1a", 0, 0, 0], ["Pu", "1b", 0, 0, 0.5], ["Cl", "2i", 0.2141, 0.1504, 0.7667], ["Cl", "2i", 0.2555, 0.1546, 0.256], ["Cl", "2i", 0.2303, 0.6907, -0.0014], ["Cl", "2i", 0.257, 0.6509, 0.5018]], "relaxed_in": "r²SCAN+U+rVV10 (U = 3 eV on Cu)", "before_relaxation": {"source": "a calculated one from the Alexandria database", "space_group": "P-1", "cell": {"a": 6.679, "b": 6.717, "c": 7.809, "alpha": 85.78, "beta": 85.02, "gamma": 76.12}, "sites": [["Ag", "2i", 0.4578, 0.4413, 0.2388], ["Cu", "1a", 0, 0, 0], ["Pu", "1b", 0, 0, 0.5], ["Cl", "2i", 0.1673, 0.1202, 0.7569], ["Cl", "2i", 0.2519, 0.1361, 0.2791], ["Cl", "2i", 0.2543, 0.6903, 0.0016], ["Cl", "2i", 0.2555, 0.6392, 0.5154]]}}, "values": {"formation_energy_eV_per_atom": -1.217, "energy_above_hull_meV_per_atom": 36, "band_gap_eV": 0.49, "gap_is_direct": false, "least_direct_gap_eV": 0.51, "density_g_per_cm3": 4.66, "volume_Å3_per_atom": 23.95, "magnetic_order": "antiferromagnetic", "kind_of_order_is_decided_in_this_method": true, "net_moment_μB_per_formula_unit": 0.0, "formation_energy_with_spin_orbit_eV_per_atom": -1.226, "band_gap_with_spin_orbit_eV": 0.59, "dimensions_of_bonding": 3, "is_polar": false, "nearest_neighbours_Å": {"Cu–Cl": 2.31, "Ag–Cl": 2.59, "Pu–Cl": 2.59}, "neighbours": {"Ag": "6 Cl at 2.59 to 2.80 Å [AgCl₆ octahedron, angles 77 to 97°]", "Cu": "6 Cl (2 at 2.31, 2 at 2.38 and 2 at 2.76 Å) [CuCl₆ octahedron, uneven bonds, angles 86 to 94°]", "Pu": "6 Cl (4 at 2.59 and 2 at 2.68 Å) [PuCl₆ octahedron, angles 84 to 96°]", "Cl1": "1 Cu at 2.38 Å, 1 Pu at 2.68 Å and 1 Ag at 2.80 Å", "Cl2": "1 Pu at 2.59 Å, 1 Cu at 2.76 Å and 1 Ag at 2.77 Å", "Cl3": "1 Cu at 2.31 Å and 2 Ag at 2.59 and 2.62 Å", "Cl4": "1 Pu at 2.59 Å and 2 Ag at 2.69 and 2.70 Å"}, "shortest_distances_of_other_pairs_Å": {"Ag–Ag": 3.46, "Cu–Pu": 3.83}, "lowest_mixture_of_other_formulas": [{"formula": "PuCl4", "space_group": "C2/c", "share_of_atoms": 0.417, "formation_energy_eV_per_atom": -2.061, "structure_is_by_analogy": true}, {"formula": "AgCl", "space_group": "Fm-3m", "share_of_atoms": 0.333, "formation_energy_eV_per_atom": -0.617, "structure_is_from": "the Materials Project"}, {"formula": "CuCl2", "space_group": "C2/m", "share_of_atoms": 0.25, "formation_energy_eV_per_atom": -0.754, "structure_is_from": "the Materials Project"}], "energy_above_that_mixture_meV_per_atom": 36}, "notes_on_the_results": {"notes": ["The crystal's relaxation moved far from the starting structure.", "Through its 6 Cl, Ag shares edges with 2 Ag, and corners with 4 Cu and 4 Pu. Through its 6 Cl, Cu shares edges with 2 Pu, and corners with 8 Ag. Through its 6 Cl, Pu shares edges with 2 Cu, and corners with 8 Ag.", "The formation energy is relative to fcc Ag, Cu's fitted energy, distorted δ-Pu (not its usual form, antiferromagnetic in r²SCAN+rVV10, unlike the real metal) and Cl₂'s fitted energy.", "Occupations of the d shells' natural orbitals, out of 1 for each spin, with U = 3 eV on Cu: Cu, majority 1.00 × 3, 0.99 × 2 and minority 1.00 × 3, 0.99, 0.53.", "The electrons with a U may settle in several states, and this is the lowest that a search found in this cell.", "Spin–orbit coupling changes the gap by at most a third, and on average narrows the direct gaps by under a third of the least one, so the bands are taken not to be inverted by it."]}, "run_times": {"relaxation_and_ground_state": ["The learned potential PET-OMat, first guess at the structure, which DFT may not use (12 atoms): 8 s on 4 vCPUs (AMD EPYC).", "r²SCAN+U+rVV10 single point, 30 runs (spin-polarised): from 26 s (12 atoms, 48 k-points, light settings) to 4.2 min (12 atoms, 32 k-points) on 16 vCPUs (Intel Xeon), summing to 44 min.", "r²SCAN+U+rVV10 search for the lowest filling of the orbitals, 2 runs (spin-polarised, light settings): 3.3 min (24 atoms, 4 k-points) and 6.5 min (12 atoms, 8 k-points) on 4 vCPUs (Intel Xeon).", "r²SCAN+U+rVV10 relaxation, with its SCF unconverged (12 atoms, 60 k-points, spin-polarised): 2.9 min on 16 vCPUs (Intel Xeon).", "r²SCAN+U+rVV10 relaxation, 2 runs (12 atoms, spin-polarised): 1.7 min (64 k-points, 2 steps) and 34 min (60 k-points, 12 steps) on 16 vCPUs (Intel Xeon).", "r²SCAN+U+rVV10 single point with band energies, 4 runs (24 atoms, spin-polarised): from 2.5 min (24 k-points, bands at 14 k-points) to 5.2 min (72 k-points, bands at 140 k-points) on 16 vCPUs (Intel Xeon), summing to 16 min.", "r²SCAN+U+rVV10+SOC single point with band energies (24 atoms, 24 k-points, bands at 14 k-points): 19 min on 16 vCPUs (Intel Xeon).", "r²SCAN+U+rVV10+SOC single point with band energies (24 atoms, 24 k-points, with a search for the band edges over many further k-points): 67 min on 32 vCPUs (Intel Xeon).", "Together these used 68 vCPU-hours."]}}